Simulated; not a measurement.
{"formula": "Mg2Al2Se5", "space_group": "P-3m1", "property": "point defect", "of": {"defect": "Mn on Mg's site"}, "method": {"name": "HSE06 supercell at one k-point, with the atoms held where r²SCAN+rVV10 left them after a search in PBEsol, and corrected for its size", "program": "VASP 6.6.1, with our DFT code for the band gap and the permittivities, and pydefect 0.10.1 for the correction", "known_error": "Twelve levels of V to Ni in five semiconductors, none an oxide or halide, lay 0.2 eV too near the valence band on average and up to 0.75."}, "notes": ["Charges from +3 to −1 were calculated, in a supercell of 63 atoms whose images lie 10.2 Å apart. There, at one mean-value k-point, away from Γ, VASP relaxed 28 defect structures with PBEsol, and then, with r²SCAN+rVV10, the best at each charge that the defect held. A relaxation stops, often at its first step in the second functional, once it is predicted to gain under 4 meV more in the first or 8 meV in the second, and that gain is counted. One that runs out of steps may have up to 50 meV left. The size correction (after Kumagai and Oba) uses a static permittivity of 7.3 to 10.5 by axis.", "Where Mn has a partly filled d or f shell, its levels are less sure, since its structures and spins come from semilocal functionals, and a hybrid too can misplace such a shell.", "Only the nearest neighbours are listed, so longer bonds may be left out.", "The remaining notes are on the crystal's structure and ground state.", "The gap in r²SCAN+rVV10 is typically 20 to 30% too narrow, by our tests."], "structure": {"cell": {"a": 3.873, "c": 16.034}, "sites": [["Mg", "2d", "1/3", "2/3", 0.099], ["Al", "2d", "1/3", "2/3", 0.67], ["Se", "1a", 0, 0, 0], ["Se", "2d", "1/3", "2/3", 0.3956], ["Se", "2d", "1/3", "2/3", 0.8126]], "relaxed_in": "r²SCAN+rVV10", "starting_structure": "a calculated one from the Materials Project"}, "values": {"host_band_gap_eV": 2.13, "stable_charges": [1, 0], "transition_levels": [{"charges": "+1/0", "above_valence_band_eV": 0.26, "below_conduction_band_eV": 1.87}]}, "ground_state": {"method": "r²SCAN+rVV10", "program": "our DFT code", "energy_above_hull_meV_per_atom": 17, "magnetic_order": "none"}, "notes_on_the_results": {"notes": ["VASP then ran HSE06 on three of the defect's structures and on the perfect cell, with the atoms held. Those are the states that were stable in r²SCAN or might become so, with any other spin that lay lowest in PBEsol but that neither of the two could hold, and the hybrid hasn't tested any other charge. The valence-band top is the perfect cell's highest level, moved by r²SCAN's step from its k-point to the true top, and the gap of 2.1 eV is HSE06's by our DFT code.", "As the Fermi level rises through the gap, the defect's charge goes from +1 to 0. (+1/0) lies 0.26 eV above the valence-band top and 1.87 eV below the conduction-band bottom. No negative state was found to be stable in the gap.", "Counting from the valence-band top, the study from r²SCAN+rVV10's energies, in the same gap, has (+2/+1) at 0.21 eV; (+1/0) at 0.56 eV.", "At a charge of +1, with four unpaired electrons and 91% of the atoms' spin on one Mn, it has 6 Se at 2.55 to 2.79 Å, where Mg had 6 Se at 2.65 to 2.74 Å. At a charge of 0, with five unpaired electrons and 97% of the atoms' spin on one Mn, it has 6 Se at 2.66 to 2.75 Å, where Mg had 6 Se at 2.65 to 2.74 Å."]}, "run_times": {"this_property": ["Our DFT code, r²SCAN single point, 2 runs (9 atoms): 9 s (72 k-points) and 9 s (225 k-points) on 4 vCPUs (AMD EPYC).", "Our DFT code, r²SCAN single point with band energies, 2 runs (9 atoms, 72 k-points): 9 s (bands at 3 k-points) and 12 s (bands at 55 k-points) on 4 vCPUs (AMD EPYC).", "Our DFT code, HSE06 single point with band energies (9 atoms, 72 k-points, bands at 1 k-point): 37 s on 16 vCPUs (AMD EPYC).", "Our DFT code, r²SCAN single point with band energies (9 atoms, 144 k-points, bands at 4 k-points): 7 s on 4 vCPUs (AMD EPYC).", "Our DFT code, r²SCAN DFPT Γ-point phonons, permittivity and Born charges with their ground state (9 atoms, 98 k-points, 300-point k-mesh for the density and further k-points of its own for the field's response): 44 s on 16 vCPUs (AMD EPYC).", "pydefect, finite-size charge corrections, 32 runs: 2 to 4 s each on 4 vCPUs (AMD EPYC), summing to 1.7 min.", "Its runs, timed or not, include those on the perfect crystal, and the semilocal search for the defect's structures."]}}